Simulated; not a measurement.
{"formula": "V2BrCl3", "space_group": "C2/m", "property": "relaxed structure and formation energy", "method": {"name": "r²SCAN+U+rVV10 (U = 1 eV on V)", "program": "dft", "known_error": "On oxides and halides with a U in our tests, it missed measured formation enthalpies by 0.03 eV per atom and volumes by 2% on average. Its competing phases and elements may have used any of our builds. Put on one zero, their energies agreed within 0.13 meV per atom in nine of ten, but about one magnetic run in fifty ended in another state."}, "notes": ["DFT took every step of the relaxation. No distortion of lower symmetry was looked for, except any that an order of spins or orbitals brings, so the crystal may be unstable against one.", "The hull is built from a list of measured and predicted phases of these elements, in the same method. Most of those were relaxed by a learned potential and then loosely by DFT, which in a few left the potential's cell as it was.", "The energies of the metals with a U, and of O₂, F₂ and Cl₂, each have a shift that is fitted to measured formation enthalpies.", "A label such as V1 counts that element's sites, in the structure's order.", "The formation energy is relative to V's fitted energy, solid Br₂ and Cl₂'s fitted energy.", "Our list of phases has no other structure of this formula, so none was compared.", "A non-collinear magnetic order, of which none was calculated, may be lower.", "In our tests on five chlorides and bromides, the gap in r²SCAN with a U was up to 1.5 eV too narrow.", "r²SCAN+U+rVV10 can choose the wrong magnetic order, or give one to a crystal that really has none."], "caution": "Some of these results are doubtful; see the notes after them.", "values": {"formation_energy_eV_per_atom": -1.513, "energy_above_hull_meV_per_atom": 7, "band_gap_eV": 3.1, "gap_is_direct": false, "least_direct_gap_eV": 3.16, "density_g_per_cm3": 3.49, "volume_Å3_per_atom": 22.85, "magnetic_order": "antiferromagnetic", "kind_of_order_is_decided_in_this_method": true, "net_moment_μB_per_formula_unit": 0.0, "dimensions_of_bonding": 2, "is_polar": false, "nearest_neighbours_Å": {"V–Cl": 2.48, "V–Br": 2.62}, "neighbours": {"V1": "5 Cl (1 at 2.48 and 4 at 2.51 Å) and 1 Br at 2.63 Å [VCl₅Br octahedron, angles 86 to 94°]", "V2": "4 Cl (3 at 2.50 and 1 at 2.51 Å) and 2 Br at 2.62 Å [VCl₄Br₂ octahedron, angles 88 to 95°]", "Br": "3 V (2 at 2.62 and 1 at 2.63 Å)", "Cl1": "3 V at 2.51 Å", "Cl2": "3 V at 2.50 Å", "Cl3": "3 V (1 at 2.48 and 2 at 2.51 Å)"}, "shortest_distances_of_other_pairs_Å": {"V–V": 3.55}, "lowest_mixture_of_other_formulas": [{"formula": "VCl2", "space_group": "P-3m1", "share_of_atoms": 0.75, "formation_energy_eV_per_atom": -1.623, "structure_is_from": "the Materials Project"}, {"formula": "VBr2", "space_group": "P-3m1", "share_of_atoms": 0.25, "formation_energy_eV_per_atom": -1.209, "structure_is_from": "the Materials Project"}], "energy_above_that_mixture_meV_per_atom": 7}, "structure": {"cell": {"a": 15.689, "b": 3.677, "c": 12.417, "beta": 130.02}, "sites": [["V", "4i", 0.2488, 0, 0.1235], ["V", "4i", 0.2498, 0, 0.6223], ["Br", "4i", 0.12, 0, 0.1896], ["Cl", "4i", 0.1376, 0, 0.7013], ["Cl", "4i", 0.3657, 0, 0.5488], ["Cl", "4i", 0.3644, 0, 0.0518]], "relaxed_in": "r²SCAN+U+rVV10 (U = 1 eV on V)", "before_relaxation": {"source": "a calculated one from the Alexandria database", "space_group": "C2/m", "cell": {"a": 16.489, "b": 3.697, "c": 12.781, "beta": 128.27}, "sites": [["V", "4i", 0.2452, 0, 0.1199], ["V", "4i", 0.2541, 0, 0.6265], ["Br", "4i", 0.1278, 0, 0.1951], ["Cl", "4i", 0.1556, 0, 0.7154], ["Cl", "4i", 0.3505, 0, 0.5342], ["Cl", "4i", 0.3533, 0, 0.0452]]}}, "notes_on_the_results": {"notes": ["Through its 1 Br and 5 Cl, V1 shares edges with 6 V. Through its 2 Br and 4 Cl, V2 shares edges with 6 V.", "The strongest bonds, judged by their lengths, form layers, and the shortest contact between those is Br–Br at 3.68 Å.", "Started from a learned potential's guess instead, DFT relaxes the crystal into another form, which isn't clearly lower.", "Occupations of the d shells' natural orbitals, out of 1 for each spin, with U = 1 eV on V: V1, majority 0.99 × 3, 0.17, 0.15 and minority 0.13 × 2, 0.04, 0.03 × 2; V2, majority 0.99 × 2, 0.98, 0.17, 0.16 and minority 0.14, 0.13, 0.04 × 2, 0.03.", "The band gap is indirect, from Γ to a point near k = (0.98, 0.2, −0.5). The least direct gap lies at a point near k = (0.68, 0, −0.06). Here k is in the reciprocal axes of the conventional cell."]}, "run_times": {"relaxation_and_ground_state": ["The learned potential PET-OMat, first guess at the structure, which DFT may not use (12 atoms): 13 s on 4 vCPUs (AMD EPYC).", "r²SCAN+U+rVV10 single point, 19 runs (12 atoms): from 6 s to 23 s (both of those: 36 k-points, spin-polarised, light settings) on 4 vCPUs, summing to 4.0 min.", "r²SCAN+U+rVV10 single point, 46 runs (spin-polarised, light settings): from 5 s (24 atoms, 18 k-points) to 17 s (24 atoms, 48 k-points) on 16 vCPUs, summing to 6.3 min.", "r²SCAN+U+rVV10 relaxation, 13 runs (spin-polarised): from 8 s (12 atoms, 36 k-points, 2 steps) to 55 s (24 atoms, 90 k-points, 2 steps) on 16 vCPUs, summing to 4.5 min.", "r²SCAN+U+rVV10 single point with band energies, 3 runs (12 atoms, 135 k-points, spin-polarised): from 16 s (bands at 19 k-points) to 24 s (bands at 62 k-points) on 16 vCPUs (Intel Xeon), summing to 64 s.", "Together these used 3.5 vCPU-hours."]}}